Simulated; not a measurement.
{"property": "energy of a planar fault", "host": "SiC", "host_structure": "6H", "fault": "single Shockley stacking fault (4,2) on (0 0 0 1)", "condition": "+3% of normal strain", "series": ["The single Shockley stacking fault (4,2) on (0 0 0 1) in 6H-SiC, by normal strain"], "definition": "The energy is the excess over the perfect crystal, for each unit of the fault's area. The fault's numbers are Zhdanov's, counted towards the Si face. The strain lies along the normal, with the plane's lattice held. Every functional's energy is at r²SCAN's constant normal stress, and counts the work done against that, which is most of the strain's effect, so their agreement on it says little.", "method": "r²SCAN, with plane waves and PAW, in a periodic cell of 36 atoms with no vacuum, and one fault in its 47 Å. The stacking defines the structure, so none was searched for. The atoms and the cell relaxed along the normal, keeping the threefold symmetry. The plane waves faded out smoothly about a cutoff of 390 eV, with Gaussian smearing of 0.01 eV, and energies are taken to zero width. It was relaxed on 9×9×1 k-points, and its energy is on 15×15×1. The DFT code's search for lower electronic states ran on each final structure, and included magnetic ones. HSE06, PBEsol and LDA repeated it as single points on r²SCAN's structures, at 390, 390 and 390 eV. The structures were scaled by 1.000 for PBEsol and 0.994 for LDA, which brings the pure host to that functional's own volume. HSE06 took the coarser mesh, and its energies add r²SCAN's change from that to the finer one. TASK gave band edges alone. There is no spin–orbit coupling, and no vibration or temperature. Neighbours are listed out to 2.30 Å, or to 1.22 times the nearest one's distance if that is more.", "known_errors": "Against measured intrinsic, I2 and single Shockley faults in 20 semiconductors, the median error was 10% (6 mJ/m²) in r²SCAN, 11% in HSE06, 18% in PBEsol and 29% in LDA. r²SCAN missed by a factor of 1.7 to 4.6 in ZnO, where it was low, and in GaN, InN, BeO, ZnS and ZnSe, where it was high. Other stackings' energies weren't checked. Cells half as long again moved 14 faults' energies by 1.2 mJ/m² (0.5%) on average, and at most by 9 (2.5%). The effect of strain or of carriers hasn't been checked against measurements.", "fault_energy_mJ_per_m2": {"r2SCAN": 2.1, "HSE06": 1.9, "PBEsol": 2.8, "LDA": 2.8}, "agreement": "A method is within 2 of zero, so the sign is unsure. They span 0.9, or 37% of their mean size.", "band_edges": {"about": "These are one-electron levels of the repeated cell, with no exciton. Each shift is from the perfect crystal's edge, aligned by the atoms' potentials midway between faults, and a narrowing over the gap means that the bands overlap. r²SCAN looked for the edges at the crystal's valleys and along lines of the plane's zone, and the other functionals took its best k-points, which are in the cell's first two reciprocal vectors. A share is a level's within 10 Å of a fault's middle, where 44% of the atoms lie. A level that the fault binds weakly or repels depends on the faults' spacing, and on the field that their steps of potential leave between them. A shift away from the gap comes from the repetition, and a lone fault has none. Against 12 measured falls of an exciton's energy at stacking faults, HSE06's narrowing had a median error of 23% (0.03 eV). It was within 15% for six of seven faults in 4H-SiC and 78% too large for the (4,1) fault, and 31 to 52% too small in GaN, ZnO and GaAs. Other boundaries' levels weren't checked. Cells half as long again moved five narrowings by 0.02 eV (14%) on average, and more than doubled 3C-SiC's, which is polar.", "HSE06": {"perfect_gap_eV": 2.792, "narrowing_eV": 0.17, "last_filled_level": {"shift_eV": -0.004, "share_near_a_fault": 0.34, "k_in_the_plane": [0.0, 0.0]}, "first_empty_level": {"shift_eV": -0.173, "share_near_a_fault": 0.92, "k_in_the_plane": [0.5, 0.0]}}, "r2SCAN": {"perfect_gap_eV": 2.27, "narrowing_eV": 0.165, "last_filled_level": {"shift_eV": -0.004, "share_near_a_fault": 0.33, "k_in_the_plane": [0.0, 0.0]}, "first_empty_level": {"shift_eV": -0.169, "share_near_a_fault": 0.92, "k_in_the_plane": [0.5, 0.0]}}, "TASK": {"perfect_gap_eV": 2.585, "narrowing_eV": 0.174, "last_filled_level": {"shift_eV": -0.004, "share_near_a_fault": 0.32, "k_in_the_plane": [0.0, 0.0]}, "first_empty_level": {"shift_eV": -0.178, "share_near_a_fault": 0.92, "k_in_the_plane": [0.5, 0.0]}}, "agreement_on_the_narrowing": "The methods agree on the sign. They span 0.009, or 5% of their mean size."}, "rise_in_an_electron's_potential_energy_across_the_fault_towards_the_cation_face_eV": {"r2SCAN": 0.0, "HSE06": 0.0, "PBEsol": 0.0, "LDA": 0.0}, "at_the_fault_r2SCAN": {"energy_for_each_cell_of_the_plane_meV": 1.1, "area_of_that_cell_ang2": 8.21, "on_the_coarser_mesh_mJ_per_m2": 2.1, "expansion_along_the_normal_ang": 0.0, "layers_by_cubic_or_hexagonal_stacking": "hcchcchccchchcchcc", "nearest_inequivalent_atoms": [{"element": "C", "height_ang": -4.22, "stacking": "cubic", "neighbours_ang": "3 Si at 1.895, 1 Si at 1.935", "bader_charge_e": -2.86}, {"element": "Si", "height_ang": -3.56, "stacking": "cubic", "neighbours_ang": "3 C at 1.895, 1 C at 1.935", "bader_charge_e": 2.86}, {"element": "C", "height_ang": -1.63, "stacking": "cubic", "neighbours_ang": "3 Si at 1.895, 1 Si at 1.935", "bader_charge_e": -2.86}, {"element": "Si", "height_ang": -0.97, "stacking": "cubic", "neighbours_ang": "3 C at 1.895, 1 C at 1.935", "bader_charge_e": 2.86}, {"element": "C", "height_ang": 0.96, "stacking": "cubic", "neighbours_ang": "3 Si at 1.896, 1 Si at 1.935", "bader_charge_e": -2.86}, {"element": "Si", "height_ang": 1.62, "stacking": "hexagonal", "neighbours_ang": "3 C at 1.896, 1 C at 1.941", "bader_charge_e": 2.85}, {"element": "C", "height_ang": 3.56, "stacking": "hexagonal", "neighbours_ang": "3 Si at 1.894, 1 Si at 1.941", "bader_charge_e": -2.85}, {"element": "Si", "height_ang": 4.22, "stacking": "cubic", "neighbours_ang": "3 C at 1.894, 1 C at 1.934", "bader_charge_e": 2.86}]}, "perfect_crystal_r2SCAN": {"space_group": "P6_3mc (186)", "unstrained_cell_to_which_the_indices_refer": {"a_ang": 3.079, "b_ang": 3.079, "c_ang": 15.107, "alpha": 90.0, "beta": 90.0, "gamma": 120.0}, "bulk_modulus_at_fixed_shape_and_sites_GPa": 227, "unstrained_gap_eV": 2.4, "stress_xx_yy_zz_GPa_tension_positive": [1.3, 1.3, 15.9], "atoms": [{"element": "C", "neighbours_ang": "3 Si at 1.894, 1 Si at 1.941", "bader_charge_e": -2.85}, {"element": "Si", "neighbours_ang": "3 C at 1.894, 1 C at 1.935", "bader_charge_e": 2.86}, {"element": "Si", "neighbours_ang": "3 C at 1.896, 1 C at 1.941", "bader_charge_e": 2.85}]}, "structure_r2SCAN": {"space_group": "R3m (160)", "cell_ang": [[3.079, 0.0, 0.0], [1.539, 2.666, 0.0], [-1.539, -0.889, 46.681]], "atoms_ang": ["Si 0.000 0.000 0.000", "C 0.000 0.000 1.941", "Si 1.539 0.889 2.595", "C 1.539 0.889 4.530", "Si 3.079 1.777 5.186", "C 3.079 1.777 7.120", "Si 0.000 0.000 7.780", "C 0.000 0.000 9.721", "Si 3.079 1.777 10.375", "C 3.079 1.777 12.310", "Si 1.539 0.889 12.966", "C 1.539 0.889 14.900", "Si 0.000 0.000 15.560", "C 0.000 0.000 17.501", "Si 1.539 0.889 18.155", "C 1.539 0.889 20.090", "Si 3.079 1.777 20.746", "C 3.079 1.777 22.681", "Si 0.000 0.000 23.337", "C 0.000 0.000 25.272", "Si 1.539 0.889 25.931", "C 1.539 0.889 27.872", "Si 0.000 0.000 28.527", "C 0.000 0.000 30.461", "Si 3.079 1.777 31.120", "C 3.079 1.777 33.061", "Si 0.000 0.000 33.716", "C 0.000 0.000 35.650", "Si 1.539 0.889 36.306", "C 1.539 0.889 38.241", "Si 3.079 1.777 38.900", "C 3.079 1.777 40.841", "Si 1.539 0.889 41.496", "C 1.539 0.889 43.431", "Si 0.000 0.000 44.087", "C 0.000 0.000 46.021"]}, "run_times": ["r²SCAN relaxation of the perfect crystal, in the DFT code (12 atoms): 18 s on 8 vCPUs (AMD EPYC).", "r²SCAN relaxation of a fault, with single points of it and of the perfect crystal, in the DFT code (36 atoms): 249 s on 16 vCPUs (Intel Xeon Platinum 8259CL).", "HSE06 single points on r²SCAN's structures, in the DFT code (36 atoms): 324 s on 16 vCPUs (AMD EPYC).", "PBEsol search for the perfect crystal's volume, in the DFT code (12 atoms): 4 s on 8 vCPUs (AMD EPYC).", "PBEsol single points on r²SCAN's structures, in the DFT code (36 atoms): 56 s on 16 vCPUs (Intel Xeon).", "LDA search for the perfect crystal's volume, in the DFT code (12 atoms): 7 s on 8 vCPUs (AMD EPYC).", "LDA single points on r²SCAN's structures, in the DFT code (36 atoms): 42 s on 16 vCPUs (AMD EPYC).", "TASK single points on r²SCAN's structures, in the DFT code (36 atoms): 193 s on 16 vCPUs (AMD EPYC 9755)."]}